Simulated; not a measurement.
{"property": "how strain changes a hop's barrier", "host": "zinc-blende GaP", "formula": "GaP", "defect": "an interstitial Si", "symbol": "Si_i", "method": "Plane-wave PAW DFT, in a supercell of 256 sites with one k-point away from Γ, Gaussian smearing of 0.01 eV and no symmetry, at 0 K and without vibrations, dispersion or spin–orbit coupling. The starts are the lowest form and the highest saddle of the lowest path for long-range travel that a search with elastic bands had found in r²SCAN, without strain and with an older build. r²SCAN relaxed the atoms to 0.005 eV/Å without strain, and to 0.01 at each strain of the series. The saddle, to twice those forces, came from a minimum-mode search that tested its curvature and order once but not its ends, and was mostly followed by relaxations across that mode and our own Newton steps along it. HSE06 and PBEsol each moved the atoms again, without strain. Each method has its own lattice and elastic constants, and its cutoff's middle is 450 eV in r²SCAN, 390 eV in HSE06 and 390 eV in PBEsol. Each relaxed cell was searched for lower electronic states. A strained one starts from the unstrained structure and magnetic order, so another form may come lower under strain. Dipoles come from the stress less the perfect supercell's, averaged over the defect's own symmetry.", "known_error": "This kind missed its check against measurements. The main methods missed five measured migration volumes, all small, by 93% of their mean size on average. Only one was in a host with a gap, germanium, where r²SCAN has the right sign but over twice the size. No saddle's anisotropy was checked. A migration volume can depend on the supercell's size, mostly in oxides and Ge. In r²SCAN a larger supercell changed 13 of 77 migration volumes by over 10% and 0.5 Å³, with a median of 19% among those. Ten of them were among the 32 in oxides, and two among the five in Ge.", "definitions": "Strain and stress are positive in tension. The conventional cell's a lies along x and its b in the plane of x and y, and tensors are listed as xx, yy, zz, yz, xz and xy. The elastic dipole is minus the formation energy's slope in the strain, with the atoms' chemical potentials fixed. The relaxation volume is that energy's slope in the pressure, where 1 Å³ is 6.24 meV/GPa. It's the crystal's change of volume at a fixed number of sites. An atom's listed neighbours are only its nearest, and may leave out bonds that are over about a tenth longer. The barrier is the saddle's energy over the lowest form's, which needn't lie beside it, and leaves out the defect's formation. The migration dipole is the saddle's less the mean over the lowest form's orientations, and a positive migration volume means that pressure raises the barrier. Under biaxial strain the crystal is a film on the named plane with a free face, and under uniaxial stress a bar along the named direction with free sides, both by linear elasticity. Slopes are for the printed orientation under each equivalent plane or direction. The series takes at each sign the one that lowers the energy most, as if the defect could turn, and does so for the form and the saddle separately, so it gives the easiest copy of this hop, which needn't be enough for long-range travel. The barrier's slopes hold only while a strain splits the lowest form's orientations by less than kT.", "notes": ["In its lowest form the added Si has taken a site of P, and the lattice nearby has made room for the P that it ousted.", "Another saddle on the path lay within 0.15 eV of this one, and could become the highest under strain.", "Another path's top lay within 0.15 eV of this saddle, and could come lower under strain.", "This charge needn't be the stable one at a given Fermi level.", "At a biaxial strain of +2% in r²SCAN, the saddle may have changed its form, as an atom moved 0.39 Å.", "The series has no value for the saddle at a biaxial strain of -2%, since its run didn't finish."], "host_crystal": {"space_group": "F-43m", "a_b_c_Å": {"r²SCAN": [5.452, 5.452, 5.452], "HSE06": [5.465, 5.465, 5.465], "PBEsol": [5.438, 5.438, 5.438]}, "volume_per_atom_Å3": {"r²SCAN": 20.26, "HSE06": 20.4, "PBEsol": 20.1}, "bulk_modulus_GPa": {"r²SCAN": 88, "HSE06": 88, "PBEsol": 85}, "elastic_constants_in_r²SCAN_GPa": {"C11": 142, "C12": 61, "C44": 73}, "band_gap_eV": {"r²SCAN": 1.85, "HSE06": 2.27, "PBEsol": 1.46}, "gap_under_pressure_meV_per_GPa": {"r²SCAN": -19.1, "HSE06": -20.1, "PBEsol": -21.1}}, "lowest_form": {"charge": 0, "net_spin_μB": 0, "structure_in_r²SCAN": {"point_group_within_0.04_Å": "1", "in_words": "One Si has 1 P at 2.27 Å and 3 Ga at 2.34 to 2.43 Å, and lies 0.20 Å from a site of P, which in the perfect crystal has 4 neighbours at a mean 2.36 Å. One P lies between the sites, with 1 P at 2.16 Å, 1 Ga at 2.20 Å and 1 Si at 2.27 Å. One Ga has 3 P at 2.20 to 2.27 Å, and lies 0.85 Å from a site of Ga, which in the perfect crystal has 4 neighbours at a mean 2.36 Å. The host's other largest moves are P by 0.45 Å and P by 0.39 Å.", "nearest_atoms_Å": ["Si 0.91 -0.69 1.11", "P 0.57 0.20 -0.94", "Ga -1.48 0.49 -0.18", "P 1.05 2.16 -1.70", "P -2.20 2.08 1.25", "P -2.40 -0.94 -1.68", "Ga 2.16 0.69 2.53", "Ga 2.20 -2.18 -0.21", "Ga -0.71 -1.99 2.37"]}, "Bader_charges_and_volumes_in_r²SCAN": "Si +0.18 e and 20.4 Å³; P -0.83 e and 21.5 Å³; Ga +0.80 e and 16.0 Å³; the perfect host's Ga +0.92 e and 14.7 Å³; the perfect host's P -0.92 e and 25.8 Å³", "elastic_dipole_eV": {"r²SCAN": [21.0, 10.3, 8.9, 2.2, -2.7, 3.9], "HSE06": [20.8, 9.9, 8.8, 2.2, -2.6, 3.8], "PBEsol": [18.3, 9.2, 8.0, 2.0, -2.9, 3.8]}, "relaxation_volume_Å3": {"r²SCAN": 24.5, "HSE06": 24.0, "PBEsol": 22.4}}, "saddle": {"charge": 0, "net_spin_μB": 0, "structure_in_r²SCAN": {"point_group_within_0.04_Å": "m", "in_words": "One Si lies between the sites, with 3 P at 2.24 to 2.39 Å and 3 Ga at 2.48 to 2.63 Å. The host's other largest moves are Ga by 0.47 Å, Ga by 0.41 Å, Ga by 0.33 Å and Ga by 0.33 Å.", "nearest_atoms_Å": ["Si 0.00 0.00 0.00", "P 0.55 2.15 0.30", "P -2.15 -0.55 0.30", "P 0.55 -0.55 -2.26", "Ga -0.85 0.85 2.17", "Ga -0.90 -2.22 -1.10", "Ga 2.22 0.90 -1.10", "Ga 1.66 -1.66 1.52"]}, "Bader_charges_and_volumes_in_r²SCAN": "Si +0.77 e and 13.5 Å³", "elastic_dipole_eV": {"r²SCAN": [9.3, 9.3, 12.1, 1.4, -1.4, 1.8], "HSE06": [9.5, 9.5, 12.9, 1.2, -1.2, 1.6], "PBEsol": [8.3, 8.3, 11.7, 1.0, -1.0, 1.5]}, "relaxation_volume_Å3": {"r²SCAN": 18.7, "HSE06": 19.4, "PBEsol": 17.8}}, "hop": {"largest_moves_between_its_ends": "Si by (0.0, 1.0, 1.0) Å, Ga by (0.0, 0.8, -0.2) Å and Ga by (0.0, -0.2, 0.8) Å", "barrier_eV": {"r²SCAN": 0.9, "HSE06": 0.97, "PBEsol": 0.58}, "migration_dipole_eV": {"r²SCAN": [-4.1, -4.1, -1.3, 1.4, -1.4, 1.8], "HSE06": [-3.7, -3.7, -0.2, 1.2, -1.2, 1.6], "PBEsol": [-3.6, -3.6, -0.2, 1.0, -1.0, 1.5]}, "migration_volume_Å3": {"r²SCAN": -5.7, "HSE06": -4.6, "PBEsol": -4.6}, "slopes_of_the_barrier": {"meV_per_%_of_biaxial_strain": {"(0 0 1)": {"r²SCAN": 71, "HSE06": 71, "PBEsol": 70}, "(0 1 0), (1 0 0)": {"r²SCAN": 19, "HSE06": 8, "PBEsol": 6}}, "meV_per_%_of_strain_under_uniaxial_stress": {"[1 1 0]": {"r²SCAN": 17, "HSE06": 18, "PBEsol": 19}, "[1 -1 0]": {"r²SCAN": 53, "HSE06": 51, "PBEsol": 49}, "[1 0 -1], [0 1 1]": {"r²SCAN": -5, "HSE06": -9, "PBEsol": -7}, "[0 1 -1], [1 0 1]": {"r²SCAN": 23, "HSE06": 16, "PBEsol": 13}}}, "classical_rates_with_an_assumed_prefactor_of_1e13_per_s": {"at_400_°C": {"log10_of_hops_per_s": {"r²SCAN": 6.2, "HSE06": 5.7, "PBEsol": 8.6}, "factor_at_1_GPa_of_pressure": {"r²SCAN": 1.9, "HSE06": 1.6, "PBEsol": 1.6}, "range_of_the_methods_in_decades": 2.9}}}, "agreement_of_the_methods": "Each of the defect's volumes and slopes has 3 methods. Of the 9 that aren't close to zero, they agree on every sign, and their range is a median 12% of the largest size.", "series_in_r²SCAN": {"hydrostatic_pressure": {"volume_change_%": [-1.5, 0.0, 1.5], "pressure_GPa": [1.36, 0.0, -1.27], "lowest_form": {"change_in_formation_energy_meV": [203, 0, -199], "mean_distance_from_Si_to_its_1_nearest_P_Å": [2.258, 2.265, 2.272]}, "saddle": {"change_in_formation_energy_meV": [155, 0, -156], "mean_distance_from_Si_to_its_3_nearest_P_Å": [2.28, 2.288, 2.294]}, "barrier_eV": [0.855, 0.903, 0.947]}, "biaxial_strain_on_(0 0 1)_unless_another_is_named": {"strain_%": [-2.0, -1.0, 0.0, 1.0, 2.0], "stress_GPa": [-3.24, -1.57, 0.0, 1.46, 2.83], "volume_change_per_unit_strain": 1.15, "lowest_form": {"plane": ["(1 0 0)", "(1 0 0)", null, "(0 0 1)", "(0 0 1)"], "change_in_formation_energy_meV": [20, 12, 0, -237, -473], "mean_distance_from_Si_to_its_1_nearest_P_Å": [2.244, 2.255, 2.265, 2.269, 2.271]}, "saddle": {"plane": [null, "(0 0 1)", null, "(0 1 0)", "(0 1 0)"], "change_in_formation_energy_meV": [null, 88, 0, -141, -294], "mean_distance_from_Si_to_its_3_nearest_P_Å": [null, 2.268, 2.288, 2.287, 2.29]}, "barrier_eV": [null, 0.979, 0.903, 0.999, 1.082]}, "uniaxial_stress_along_[1 1 0]_unless_another_is_named": {"strain_%": [-1.0, 0.0, 1.0], "stress_GPa": [-1.52, 0.0, 1.45], "volume_change_per_unit_strain": 0.56, "lowest_form": {"direction": ["[0 1 -1]", null, "[1 1 0]"], "change_in_formation_energy_meV": [-18, 0, -157], "mean_distance_from_Si_to_its_1_nearest_P_Å": [2.258, 2.265, 2.273]}, "saddle": {"direction": ["[1 -1 0]", null, "[1 0 -1]"], "change_in_formation_energy_meV": [20, 0, -86], "mean_distance_from_Si_to_its_3_nearest_P_Å": [2.279, 2.288, 2.294]}, "barrier_eV": [0.942, 0.903, 0.975]}}, "run_times": ["r²SCAN relaxation and search for lower states of the perfect supercell, in the DFT code (256 atoms): 176 s on 32 vCPUs (AMD EPYC).", "r²SCAN relaxation and search for lower states, in the DFT code (257 atoms): 698 s on 32 vCPUs (Intel Xeon).", "r²SCAN relaxations and searches for lower states under strain of the perfect supercell, in the DFT code, 8 runs (256 atoms): 316 to 649 s each on 32 vCPUs (AMD EPYC).", "r²SCAN relaxations and searches for lower states under strain, in the DFT code (257 atoms): 4,227 s on 32 vCPUs (Intel Xeon).", "r²SCAN saddle search and search for lower states, in the DFT code (257 atoms): 3,401 s on 32 vCPUs (Intel Xeon).", "r²SCAN saddle searches and searches for lower states under strain, in the DFT code (257 atoms): 6,675 s on 32 vCPUs (Intel Xeon).", "HSE06 relaxation and search for lower states of the perfect supercell, in the DFT code (256 atoms): 56 s on one H200.", "HSE06 relaxation and search for lower states, in the DFT code (257 atoms): 3,399 s on 32 vCPUs (AMD EPYC 9755).", "HSE06 saddle search and search for lower states, in the DFT code (257 atoms): 10,469 s on 32 vCPUs (AMD EPYC 9755).", "PBEsol relaxation and search for lower states of the perfect supercell, in the DFT code (256 atoms): 196 s on 16 vCPUs (AMD EPYC).", "PBEsol relaxation and search for lower states, in the DFT code (257 atoms): 234 s on 16 vCPUs (AMD EPYC).", "PBEsol saddle search and search for lower states, in the DFT code (257 atoms): 895 s on 16 vCPUs (Intel Xeon)."]}